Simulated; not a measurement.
{"formula": "Ca3La2N4", "space_group": "C2/m", "property": "dielectric response", "method": {"name": "r²SCAN perturbation theory, at 0 K", "program": "dft", "known_error": "In our tests against measurements, in r²SCAN, electronic permittivities were typically 5% off (81 crystals)."}, "caution": "Some of these results are doubtful; see the notes after them.", "structure": {"cell": {"a": 11.854, "b": 3.583, "c": 9.079, "beta": 118.04}, "sites": [["Ca", "2a", 0, 0, 0], ["Ca", "4i", 0.2163, 0, 0.8376], ["La", "4i", 0.3997, 0, 0.6337], ["N", "4i", 0.1974, 0, 0.3037], ["N", "4i", 0.4057, 0, 0.1163]], "relaxed_in": "r²SCAN", "starting_structure": "a calculated one from the Alexandria database"}, "values": {"static_permittivity": null, "electronic_permittivity": null, "ionic_permittivity": null, "refractive_index": null, "principal_refractive_indices": null, "birefringence": null, "reflectance_below_the_gap": null, "electronic_polarisability_Å3_per_formula_unit": null, "static_permittivity_tensor": null, "electronic_permittivity_tensor": null, "born_charges_e": null, "infrared_active_frequencies_cm-1": null, "permittivity_that_each_adds": null, "other_optical_frequencies_cm-1": null, "highest_polar_longitudinal_frequency_cm-1": null}, "ground_state": {"method": "r²SCAN", "program": "dft", "energy_above_hull_meV_per_atom": 78, "magnetic_order": "none"}, "notes_on_the_results": {"notes": ["The k-mesh may be coarse for the vibrations. It wasn't refined further, since a small error in their forces would change the static permittivity by under 4%.", "The numbers that follow are only as calculated, and are too unsure to count as results. In r²SCAN the gap is only 0.07 eV, under our limit of 0.1 eV, below which the response to a field may not be converged.", "Electronic permittivity ε∞, with the ions held: 12.10 along b, and from 7.60 to 9.32 in the plane of a and c, with a mean of 9.67. Well below the gap and above the vibrations, the mean gives a refractive index of 3.110, and the birefringence is 0.721. The least direct gap is only 0.23 eV in r²SCAN, whose gaps are usually too narrow, so the electronic permittivity and the figures that grow with it may be too large. In our tests r²SCAN's ε∞ was 7% above measurement in GaAs, but 29% in Cu₂O, whose band edge has d states.", "Born charges in e, as means over directions: Ca1 +2.13 (principal values +1.84, +2.22 and +2.34), Ca2 +2.24 (principal values +1.63, +2.44 and +2.64), La +3.77 (principal values +1.88, +4.40 and +5.03), N1 −3.66 (principal values −5.43, −3.01 and −2.53), N2 −3.42 (principal values −4.31, −3.15 and −2.80).", "Static permittivity, with the ions free and the cell held: 39.6 along b, and from 16.6 to 28.2 in the plane of a and c, with a mean of 28.1. Of the 18.5 that the ions add to the mean permittivity, 6.23 comes from the vibration at 249 cm⁻¹ (kinetic energy 81% N and 17% Ca), 2.89 from that at 283 cm⁻¹ (92% N) and 2.66 from that at 293 cm⁻¹ (54% N and 44% Ca). The lowest vibration that adds 0.1 or more is at 133 cm⁻¹ (67% Ca and 30% La), and adds 0.58. The polar vibrations' mean frequency, weighted by what each adds and taken over inverse squares, is 244 cm⁻¹.", "Optical vibrations at Γ, without the longitudinal shift, run from 67 to 535 cm⁻¹, and number 24. The lowest optical vibration's kinetic energy is 90% La and 10% N, and the highest one's 97% N. With the field that a long polar wave brings, the polar vibrations reach 530 cm⁻¹ at most, so the highest frequency is still the 535 of one that isn't polar.", "The remaining notes are on the crystal's structure and ground state.", "In r²SCAN, a gap as narrow as this crystal's is often half the real one, or less."]}, "run_times": {"this_property": ["r²SCAN DFPT Γ-point phonons, permittivity and Born charges with their ground state (9 atoms, 240 k-points, further k-points of its own for the field's response): 2.6 min on 16 vCPUs (Intel Xeon)."]}}